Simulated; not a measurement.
{"formula": "LiHo3Ge2O8F2", "space_group": "C2/c", "property": "elastic stiffness", "method": {"name": "r²SCAN, from the stresses under strains of about 1% with the atoms relaxed, at 0 K", "program": "our DFT code", "known_error": "In our tests of r²SCAN on semiconductors and insulators without moments, the bulk modulus was typically 6% from the measured one (167 crystals), and the shear modulus 4%, mostly too high (57)."}, "notes": ["The constants are the independent ones, in Voigt's notation, with x along a and y in the plane of a and b.", "The first three moduli are a polycrystal's, as Hill's means of Reuss's and Voigt's bounds, and they give the sound speeds and the Debye temperature. The hydrostatic bulk modulus is a single crystal's, in the limit of zero pressure. The minimum conductivity is Cahill's estimate of what vibrations alone would carry in the same solid fully disordered, at high temperature, and isn't the crystal's.", "An elastically stable crystal can still have unstable vibrations.", "With 4f held in the core, any softening from those electrons' order or their response to a strain is left out. In our tests on 19 such crystals of trivalent lanthanides, eight of them elements, the bulk modulus was typically 4% from the measured one.", "The remaining notes are on the crystal's structure and ground state.", "Ho is calculated as trivalent, with its 4f electrons held in the core, so their moment and levels are left out. Its PAW file is pslibrary's, regenerated with an added f projector that was set by agreement with VASP.", "The gap in r²SCAN is usually too narrow, but the 4f levels that are left out, above all Pr's and Tb's, can really lie inside a wide gap, and make the real one narrower still."], "values": {"bulk_modulus_GPa": 110, "shear_modulus_GPa": 67.0, "young_modulus_GPa": 167, "poisson_ratio": 0.25, "elastically_stable": true, "elastic_constants_GPa": {"C11": 191, "C12": 72.3, "C13": 65.0, "C22": 208, "C23": 66.6, "C33": 188, "C44": 66.0, "C55": 75.4, "C66": 68.2, "C15": -7.1, "C25": -18.9, "C35": -7.3, "C46": -6.5}, "density_g_per_cm3": 6.97, "hydrostatic_bulk_modulus_GPa": 109, "bulk_modulus_bounds_GPa": [109, 111], "shear_modulus_bounds_GPa": [66.5, 67.5], "universal_anisotropy_index": 0.09, "bulk_over_shear_modulus": 1.64, "young_moduli_along_x_y_z_GPa": [156, 167, 156], "linear_compressibilities_along_x_y_z_per_TPa": [3.1, 2.79, 3.31], "longitudinal_sound_speed_km_per_s": 5.34, "transverse_sound_speed_km_per_s": 3.1, "mean_sound_speed_km_per_s": 3.44, "debye_temperature_K": 446, "minimum_lattice_thermal_conductivity_W_per_m_K": 1.2}, "structure": {"cell": {"a": 17.533, "b": 5.04, "c": 11.574, "beta": 130.71}, "sites": [["Li", "4c", 0.25, 0.25, 0], ["Ho", "4e", 0, 0.7104, 0.25], ["Ho", "8f", 0.1212, 0.2939, 0.1496], ["Ge", "8f", 0.1455, 0.2645, 0.4901], ["O", "8f", 0.0329, 0.4229, 0.4283], ["O", "8f", 0.1321, 0.0796, 0.9756], ["O", "8f", 0.1556, 0.4313, 0.3665], ["O", "8f", 0.2285, 0.4055, 0.6712], ["F", "8f", 0.0701, 0.0929, 0.6676]], "relaxed_in": "r²SCAN", "starting_structure": "a measured one from the Crystallography Open Database"}, "ground_state": {"method": "r²SCAN", "program": "our DFT code", "energy_above_hull_meV_per_atom": 7, "magnetic_order_without_4f_moments": "none"}, "run_times": {"this_property": ["Our DFT code, r²SCAN relaxation in a fixed cell for the elastic constants, 9 runs (32 atoms, 60 k-points): from 21 s (4 steps) to 45 s (5 steps) on 16 vCPUs (AMD EPYC), summing to 4.8 min."]}}